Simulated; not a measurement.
{"formula": "LaNi2RhGa4", "space_group": "R-3m", "property": "relaxed structure and formation energy", "method": {"name": "r²SCAN", "program": "dft", "known_error": "On alloys and other crystals with few anions or none in our tests, it missed measured formation enthalpies by 0.05 eV per atom and volumes by 1.5% on average. Its competing phases and elements may have used any of our builds. Put on one zero, their energies agreed within 0.13 meV per atom in nine of ten, but about one magnetic run in fifty ended in another state."}, "notes": ["A learned potential took the relaxation's first steps, and DFT finished it. No distortion of lower symmetry was looked for, except any that an order of spins or orbitals brings, so the crystal may be unstable against one.", "The hull is built from a list of measured and predicted phases of these elements, in the same method. Most of those were relaxed by a learned potential and then loosely by DFT, which in a few left the potential's cell as it was.", "In our tests the cohesive energies of 22 transition metals missed by 0.4 eV per atom on average, and a compound carries its elements' errors in proportion.", "The states at the Fermi level are averaged over about 0.1 eV.", "A label such as Ga1 counts that element's sites, in the structure's order.", "The formation energy is relative to double hcp La, ferromagnetic fcc Ni, fcc Rh and α-Ga.", "Our list of phases has no other structure of this formula, so none was compared."], "values": {"formation_energy_eV_per_atom": -0.571, "energy_above_hull_meV_per_atom": 75, "cohesive_energy_eV_per_atom": 4.33, "band_gap_eV": 0.0, "states_at_fermi_level_per_eV_per_atom": 0.41, "unenhanced_sommerfeld_coefficient_mJ_per_K2_per_mol_of_atoms": 0.96, "density_g_per_cm3": 7.97, "volume_Å3_per_atom": 16.62, "magnetic_order": "none", "dimensions_of_bonding": 3, "is_polar": false, "nearest_neighbours_Å": {"Ni–Ga": 2.45, "Rh–Ga": 2.56, "La–Ga": 3.11}, "neighbours": {"La": "6 Ga at 3.11 Å [octahedron, angles 83 to 97°]", "Ni": "7 Ga (3 at 2.45, 3 at 2.54 and 1 at 2.62 Å) and 3 Rh at 2.87 Å", "Rh": "8 Ga at 2.56 Å and 6 Ni at 2.87 Å", "Ga1": "4 Ni (3 at 2.45 and 1 at 2.62 Å), 3 Rh at 2.56 Å and 3 Ga at 2.84 Å", "Ga2": "3 Ni at 2.54 Å, 1 Rh at 2.56 Å, 3 Ga at 2.84 Å and 3 La at 3.11 Å"}, "shortest_distances_of_other_pairs_Å": {"La–Ni": 3.77}, "lowest_mixture_of_other_formulas": [{"formula": "La2Rh3Ga5", "space_group": "Ibam", "share_of_atoms": 0.417, "formation_energy_eV_per_atom": -0.862, "structure_is_from": "Alexandria"}, {"formula": "NiGa", "space_group": "P6/mmm", "share_of_atoms": 0.333, "formation_energy_eV_per_atom": -0.402, "structure_is_by_analogy": true}, {"formula": "LaNi2Ga3", "space_group": "Cmcm", "share_of_atoms": 0.25, "formation_energy_eV_per_atom": -0.612, "structure_is_by_analogy": true}], "energy_above_that_mixture_meV_per_atom": 75}, "structure": {"cell": {"a": 4.099, "c": 27.408}, "sites": [["La", "3a", 0, 0, 0], ["Ni", "6c", 0, 0, 0.2262], ["Rh", "3b", 0, 0, 0.5], ["Ga", "6c", 0, 0, 0.1306], ["Ga", "6c", 0, 0, 0.4067]], "relaxed_in": "r²SCAN", "before_relaxation": {"source": "a calculated one from the Alexandria database", "space_group": "R-3m", "cell": {"a": 4.151, "c": 27.386}, "sites": [["La", "3a", 0, 0, 0], ["Ni", "6c", 0, 0, 0.2277], ["Rh", "3b", 0, 0, 0.5], ["Ga", "6c", 0, 0, 0.1302], ["Ga", "6c", 0, 0, 0.4054]]}}, "notes_on_the_results": {"notes": ["The NiGa in the mixture lies 41 meV per atom below a measured form, which is in space group Pm-3m (COD 1523760).", "No lower state came from starting with parallel or opposed spins."]}, "run_times": {"relaxation_and_ground_state": ["The learned potential PET-OMat, first guess at the structure, which DFT may not use (8 atoms): 13 s on 4 vCPUs (AMD EPYC).", "r²SCAN single point, 8 runs (8 atoms): from 9 s (100 k-points, spin-polarised) to 22 s (338 k-points, spin-polarised, light settings) on 4 vCPUs (AMD EPYC), summing to 2.0 min.", "r²SCAN single point, 4 runs (16 atoms, spin-polarised, light settings): from 9 s (169 k-points) to 25 s (196 k-points) on 16 vCPUs (AMD EPYC), summing to 66 s.", "r²SCAN relaxation (8 atoms, 392 k-points, 5 steps): 10 s on 16 vCPUs (AMD EPYC).", "r²SCAN single point with band energies (8 atoms, 432 k-points, bands at 208 k-points): 11 s on 16 vCPUs (AMD EPYC).", "Together these used 32 vCPU-minutes."]}}